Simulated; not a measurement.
{"formula": "CoPt3O6", "space_group": "Cmmm", "property": "surface energy and band edges", "of": {"face": "(0 2 1)", "termination": "2 O, with O at 0.14 Å beneath it as cut"}, "method": {"name": "r²SCAN+U (U = 2.3 eV on Co) on a slab, with HSE06 for the band edges that are marked so", "program": "dft", "known_error": "Magnets with a gap are untested, and on ten faces of other crystals ionisation energies were on average 0.8 eV too low in r²SCAN and 0.4 eV off in HSE06, and up to 1.7 and 1.1 too low. No slab in those tests had a U."}, "notes": ["The slab was started in the crystal's magnetic order, and no other was tried at the face.", "The band edges are the crystal's own, and leave out the face's states in the gap.", "The moments are sizes, for each element's outermost atoms, however deep those lie. Each is within a sphere whose radius is about 0.4 of its atom's shortest bond, so a change in that bond at the face changes the value by that alone.", "The cut breaks 9.6 Pt–O (2.02 Å) and 4.8 Co–O (2.17 Å) bonds per nm², for the two new faces together.", "In the slab's middle, the orbitals that have a U started from the crystal's own filling. Near its faces they went on from a thinner slab's, which had started from that too. The free atoms were slightly shaken. The outer ions' other fillings weren't searched, and one may lie lower.", "The slab is bare and stoichiometric. A learned potential (PET-OMat) chose its cut and starting positions, from which r²SCAN+U relaxed it, with its middle held. A reconstruction may have been missed.", "The values leave out spin–orbit coupling.", "The remaining notes are on the crystal's structure and ground state.", "In our tests on oxides, the gap in r²SCAN with a U missed measured ones by 0.5 eV on average, and was about as often too wide as too narrow.", "r²SCAN+U can choose the wrong magnetic order, or give one to a crystal that really has none."], "caution": "Some of these results are doubtful; see the notes after them.", "values": {"surface_energy_J_per_m2": 1.37, "ionisation_energy_eV": 5.62, "electron_affinity_eV": 5.1, "ionisation_energy_hse06_eV": 5.93, "electron_affinity_hse06_eV": 4.65, "empty_surface_states_below_conduction_bottom_eV": 0.52, "tensile_surface_stress_averaged_over_directions_N_per_m": 2.3, "outer_atoms_move_out_from_slab_middle_A": {"O": 0.02}, "moment_within_spheres_of_topmost_atoms_μB": {"Co": 2.62}, "their_moment_within_spheres_in_the_crystal_μB": {"Co": 2.66}}, "structure": {"cell": {"a": 7.067, "b": 9.928, "c": 3.187}, "sites": [["Co", "2a", 0, 0, 0], ["Pt", "2b", 0.5, 0, 0], ["Pt", "4f", 0.25, 0.25, 0.5], ["O", "4j", 0, 0.1482, 0.5], ["O", "8p", 0.2133, 0.3725, 0]], "relaxed_in": "r²SCAN+U (U = 2.3 eV on Co)", "starting_structure": "a calculated one from the Materials Project", "slab": {"atoms": 60, "thickness_A": 16.1, "surface_cell": {"a": 6.88, "b": 6.88, "gamma": 118.2}}}, "ground_state": {"method": "r²SCAN+U", "program": "dft", "energy_above_hull_meV_per_atom": 0, "magnetic_order": "antiferromagnetic"}, "notes_on_the_results": {"notes": ["In HSE06 the crystal and the slab may have their open shells in different states, so its band edges are less sure."]}, "run_times": {"this_property": ["The learned potential PET-OMat, first guess at the structure, which DFT may not use (20 atoms): 12 s on 4 vCPUs (AMD EPYC).", "The learned potential PET-OMat, screening and relaxations of candidate slabs, 4 runs: from 67 s (at most 96 atoms, 1 face) to 3.5 min (at most 96 atoms, 9 faces) on 16 vCPUs (Intel Xeon), summing to 9.3 min.", "r²SCAN+U relaxation in a fixed cell, 9 runs (spin-polarised): from 48 s (20 atoms, 150 k-points, 5 steps) to 25 min (80 atoms, 24 k-points, cell with vacuum, 9 steps) on 16 vCPUs, summing to 67 min.", "r²SCAN+U single point, 15 runs (spin-polarised): from 15 s (20 atoms, 175 k-points) to 32 min (120 atoms, 48 k-points, cell with vacuum) on 16 vCPUs, summing to 1.7 h.", "r²SCAN+U single point with band energies (60 atoms, 25 k-points, bands at 20 k-points, spin-polarised, cell with vacuum): 8.6 min on 16 vCPUs (Intel Xeon).", "r²SCAN+U single point with band energies, 2 runs (20 atoms, bands at 1 k-point, spin-polarised): 27 s (45 k-points) and 67 s (75 k-points) on 4 vCPUs (Intel Xeon).", "HSE06 single point with band energies (20 atoms, 45 k-points, bands at 4 k-points, spin-polarised): 38 s on 16 vCPUs (AMD EPYC).", "HSE06 single point (40 atoms, 9 k-points, spin-polarised, cell with vacuum): 1.9 h on 16 vCPUs (Intel Xeon).", "Together these used 80 vCPU-hours.", "These runs were for 5 cuts of its faces together."]}}